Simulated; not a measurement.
{"title": "Diffusion of Ni through CoSi₂, by Si vacancies", "series": ["Guests in CoSi₂, on the Si site", "Ni in silicides, on a non-metal's site"], "method": "Plane-wave PAW DFT in our DFT code, in a neutral periodic cell of the ideal crystal, of fixed size, at 0 K, with no zero-point energy or spin–orbit coupling. The learned potential PET-OMat-S 1.0 proposed starting structures, and gives none of the values. r²SCAN relaxed them with quicker settings: a 2×2×2 k-mesh, a smearing of 0.2 eV, coarser grids, larger cores for a host's late metals, and plane waves that fade out around 390 eV. r²SCAN's energies are single points at those structures, on a 5×5×5 mesh (interpolated from a coarser one) with that cutoff at 510 eV and a search for lower electronic and magnetic states, and are extrapolated from a smearing of 0.1 eV to none. PBEsol, RPBE and optB86b-vdW gave single points on the coarse mesh, with spin only where r²SCAN has moments and with those structures stretched to each one's own lattice, and take r²SCAN's correction for the mesh.", "search": "The potential found 34 forms and tried 166 paths between them. r²SCAN then made 19 relaxations, screened the saddles that could matter by single points, and made 7 climbing-image elastic bands, from bent starts. No saddle's vibrations were calculated. The search allows one vacancy, within 4.8 Å of the guest, and at most one host atom on a wrong site, so it leaves out clusters of vacancies. This is diffusion through the perfect lattice, while in a real film grain boundaries are often much faster.", "definitions": "The migration barrier is the highest saddle of the lowest path found on which the guest can travel without end, over the defect's lowest form. The pair has to travel as a whole, so the vacancy must also get round the guest, or leave it and come back. A binding energy is positive where the two attract. The activation energies are the highest saddle over the lone guest on its site, with and without the cost of making the vacancy, and hold at low temperature while few guests are paired. But where a vacancy costs less than the binding energy, most guests on these sites are paired in equilibrium, so the one with equilibrium vacancies counts from the pair, and equals the migration barrier. Clusters aren't allowed for. A guest that prefers another sort of site has to pay that difference too. A removed host atom goes to a reservoir at either of two limits. Each is where the host meets that pure element (hexagonal close-packed Co; diamond-cubic Si) or, if that comes first, where the other element's vacancies cost nothing. Each method has its own limits, which are named as in r²SCAN. These are outer bounds, which ignore antisites, the host's other compounds and any that the guest would form. A relaxation volume is by how much the defect would swell a free crystal, and directions are on the conventional cell's three axes.", "known_errors": "Against measurements, the main method's activation energies with equilibrium vacancies, taken at a pure element's chemical potential or midway between the two and not at these records' narrower limits, were 51% off on average (2.25 eV, and at worst 101% too high, for Mo in MoSi₂) for 10 cases in TiC, ZrC, NbC, NiAl, MoSi₂, TiSi₂, CoSi₂ and TiN, and 9 were too high. That misses our mark for the values. The other functionals erred alike. The cell's size and the search's limits explain a part. The rest, which wasn't tested, is probably that real samples are off stoichiometry, and diffuse by clusters of defects or along boundaries. So diffusion in a real film may be many decades faster. The barrier wasn't checked apart from the other terms. In tests, a final mesh 1.6 times as dense moved 9 barriers by 0.01 eV on average (0.4% of their size, and 0.03 eV at most), and 21 vacancies' formation energies by 0.03 eV on average (1.4% of their size, and 0.13 eV at most). Cells of twice the size moved 14 barriers by 0.09 eV on average (3.0% of their size, and 0.39 eV at most), and 12 vacancies' formation energies by 0.07 eV on average (2.3% of their size, and 0.29 eV at most). VASP in our DFT code's place moved 7 barriers by 0.01 eV on average (0.3% of their size, and 0.02 eV at most), and 4 vacancies' formation energies by 0.01 eV on average (0.3% of their size, and 0.02 eV at most). The search can miss a lower path or form. Of 53 routes that a test searched again, twice as hard and with other potentials, 4 ended with a saddle or a resting form over 0.1 eV lower, and 2 with one that much higher, by up to 23% of the barrier. Binding energies are less sure in proportion. The denser mesh moved 7 of them by 0.03 eV on average (9% of their size, and 0.06 eV at most), and the larger cells moved 10 by 0.04 eV (10%, and 0.14 eV at most).", "doubts": ["Some of these results are doubtful; see the notes after them."], "host": {"name": "CoSi₂", "structure": "fluorite", "space_group": "Fm-3m (225)", "r²SCAN lattice constants, Å": [5.316, 5.316, 5.316], "r²SCAN bulk modulus, GPa": 197, "supercell": "192 sites, at least 15.04 Å from their images", "formation energy, eV per atom": {"r²SCAN": -0.41, "PBEsol": -0.58, "RPBE": -0.41, "optB86b-vdW": -0.45}, "r²SCAN mean Bader charges, e": {"Co": -1.16, "Si": 0.58}, "r²SCAN chemical potentials, in eV from the pure elements'": {"Co-rich": {"Co": 0.0, "Si": -0.62}, "Si-rich": {"Co": -1.23, "Si": 0.0}}}, "values": {"migration barrier, eV": {"r²SCAN": 1.51, "PBEsol": 1.79, "RPBE": 1.67, "optB86b-vdW": 1.75}, "vacancy's formation energy, eV": {"against pure Si": {"r²SCAN": 2.34, "PBEsol": 2.58, "RPBE": 2.0, "optB86b-vdW": 2.21}, "Co-rich": {"r²SCAN": 1.73, "PBEsol": 1.71, "RPBE": 1.38, "optB86b-vdW": 1.54}, "Si-rich": {"r²SCAN": 2.34, "PBEsol": 2.58, "RPBE": 2.0, "optB86b-vdW": 2.21}}, "activation energy with equilibrium vacancies, eV": {"Co-rich": {"r²SCAN": 2.79, "PBEsol": 3.08, "RPBE": 2.66, "optB86b-vdW": 3.0}, "Si-rich": {"r²SCAN": 3.4, "PBEsol": 3.95, "RPBE": 3.28, "optB86b-vdW": 3.68}}, "r²SCAN binding energy of a pair 4.6 Å apart, partly with the quicker settings, eV": 0.03, "the path's highest hop that moves the guest": {"in which": "the guest moves 2.47 Å", "its top over the lowest pair, eV": {"r²SCAN": 1.37, "PBEsol": 1.2, "RPBE": 1.19, "optB86b-vdW": 1.18}}, "directions": "That barrier is for travel in all three dimensions."}, "rates": {"about": "Each is log₁₀ of a rate in s⁻¹, as ν exp(−E/kT) with that functional's energy. ν is 4 THz, the frequency in a sine-shaped well of the limiting hop's r²SCAN height, length and mass. That leaves out the entropy and the number of equivalent hops, which can add two or more decades, and an error of 0.1 eV is 0.75 decades at 400 °C.", "one pair's passages over the highest saddle": {"100 °C": {"r²SCAN": -7.9, "PBEsol": -11.5, "RPBE": -10.0, "optB86b-vdW": -11.1}, "400 °C": {"r²SCAN": 1.3, "PBEsol": -0.8, "RPBE": 0.1, "optB86b-vdW": -0.5}, "800 °C": {"r²SCAN": 5.5, "PBEsol": 4.2, "RPBE": 4.7, "optB86b-vdW": 4.4}}}, "the lowest form, in r²SCAN": {"form": "The guest is on a site of Co, 0.09 Å from its centre. Empty or shared sites: Si (2.3 Å from the guest), Si (2.3 Å from the guest). An atom of Co (2.6 Å from the guest) lies off the sites, 2.33 Å from an atom of Si.", "guest's nearest atoms' distances, Å": {"Si": [2.27, 2.27, 2.34, 2.35, 2.36, 2.36], "Co": [2.61]}, "guest's Bader charge, e": -0.7, "guest's Bader volume, Å³": 14.6, "guest's moment, μB": 0.0, "relaxation volume, Å³": -6.8, "atoms around the guest (x y z from it, Å)": "Si -1.36 1.37 1.19; Si 1.37 -1.36 1.19; Si 1.31 1.31 -1.42; Si -1.32 -1.32 -1.42; Si 1.33 -1.33 -1.42; Si -1.33 1.33 -1.42; Co 0.00 0.00 2.61; Co -0.07 -2.57 2.49"}, "the highest saddle, in r²SCAN": {"on a hop in which": "an atom of Co moves 2.57 Å", "that atom's nearest atoms' distances, Å": {"Si": [2.32, 2.32, 2.75, 2.75], "Co": [2.37, 2.65, 2.66], "Ni": [2.85]}, "guest's nearest atoms' distances, Å": {"Si": [2.33, 2.33, 2.41, 2.42, 2.45, 2.45], "Co": [2.54, 2.54, 2.55, 2.56, 2.66, 2.85]}, "guest's Bader charge, e": -0.22, "guest's Bader volume, Å³": 11.6, "guest's moment, μB": 0.02, "relaxation volume, Å³": -6.0, "atoms around the guest (x y z from it, Å)": "Si 1.38 1.32 -1.34; Si -1.38 1.32 -1.34; Si 1.38 -1.44 -1.36; Si -1.38 -1.45 -1.36; Si -1.38 -1.46 1.40; Si 1.37 -1.46 1.41; Co 2.54 0.02 0.11; Co -2.54 0.02 0.11; Co 0.00 -0.02 2.55; Co 0.00 -0.04 -2.56; Co 0.00 -2.66 0.01; Co 0.00 2.22 1.79"}, "path": {"about": "Energies here are r²SCAN's with the quicker settings, over form A, which is the lowest with the final ones. These hops can be repeated without end, and each round advances the guest by 1.88 Å along [1 -1 0] on average.", "forms": {"A": {"energy, eV": 0.0, "form": "The guest is on a site of Co, 0.09 Å from its centre. Empty or shared sites: Si (2.3 Å from the guest), Si (2.3 Å from the guest). An atom of Co (2.6 Å from the guest) lies off the sites, 2.33 Å from an atom of Si."}, "B": {"energy, eV": 0.06, "form": "The guest is on a site of Co, 0.27 Å from its centre. Empty or shared sites: Si (2.1 Å from the guest), Si (2.1 Å from the guest). An atom of Co (2.6 Å from the guest) lies off the sites, 2.3 Å from an atom of Si."}, "C": {"energy, eV": 0.73, "form": "The guest is on a site of Co, 0.18 Å from its centre. Empty or shared sites: Si (2.2 Å from the guest), Si (2.2 Å from the guest), Co (3.6 Å from the guest). An atom of Co (2.6 Å from the guest) lies off the sites, 2.3 Å from an atom of Si. An atom of Co (2.6 Å from the guest) lies off the sites, 2.3 Å from an atom of Si."}, "D": {"energy, eV": 0.89, "form": "The guest lies off the sites, 2.27 Å from the nearest. Empty or shared sites: Si (2.3 Å from the guest), Si (2.3 Å from the guest), Co (2.7 Å from the guest). An atom of Co (3.9 Å from the guest) lies off the sites, 2.3 Å from an atom of Si."}, "E": {"energy, eV": 0.25, "form": "The guest lies off the sites, 2.26 Å from the nearest. Empty sites: Si (2.3 Å from the guest), Si (2.3 Å from the guest)."}}, "hops": [{"from": "A", "to": "B", "in which": "an atom of Si moves 2.71 Å", "top, eV": 1.16}, {"from": "B", "to": "C", "in which": "an atom of Co moves 2.55 Å", "top, eV": 1.37}, {"from": "C", "to": "B", "in which": "an atom of Co moves 2.55 Å", "top, eV": 1.37}, {"from": "B", "to": "D", "in which": "the guest moves 2.47 Å", "top, eV": 1.36}, {"from": "D", "to": "E", "in which": "an atom of Co moves 2.57 Å", "top, eV": 1.52}, {"from": "E", "to": "D", "in which": "an atom of Co moves 2.57 Å", "top, eV": 1.52}, {"from": "D", "to": "B", "in which": "the guest moves 2.47 Å", "top, eV": 1.36}, {"from": "B", "to": "A", "in which": "an atom of Si moves 2.71 Å", "top, eV": 1.16}]}, "notes_on_the_results": {"doubts": ["A host atom's hop limits the path, and atoms can take wrong sites well under its top. Cycles with two host atoms on wrong sites weren't tried, so the barrier is an upper bound.", "The search stopped with hops still untried that might give a lower path.", "The host's atoms are arranged otherwise in the lowest pair than round the lone vacancy. The other methods take r²SCAN's choice for each, which may itself make their binding energies differ."]}, "run_times": ["r²SCAN relaxation of the perfect supercell, in our DFT code (192 atoms): 121 s on 16 vCPUs (AMD EPYC).", "r²SCAN single points at the full cutoff, on the fine mesh with a search for lower electronic states, and on the coarse mesh, in our DFT code, 8 runs (191 to 192 atoms): 741 to 4,585 s each on 32 vCPUs (AMD EPYC, AMD EPYC 9755, Intel Xeon).", "single points in PBEsol, RPBE, optB86b-vdW, in our DFT code, 4 runs (191 to 192 atoms): 211 to 7,741 s each on 8 vCPUs (AMD EPYC).", "relaxations of a reference crystal or molecule in each functional, in our DFT code, 8 runs (1 to 8 atoms): 6 to 29 s each on 8 vCPUs (AMD EPYC).", "a search for forms and paths with the learned potential PET-OMat-S 1.0, which only proposes structures (191 atoms): 3,303 s on 8 vCPUs (AMD EPYC).", "a stretch of the search for the lowest path, which is many r²SCAN relaxations and elastic bands, in our DFT code, 8 runs (191 atoms): 8 to 8,471 s each on 16 vCPUs (AMD EPYC, Intel Xeon Platinum 8259CL).", "a search for single sites' forms with the learned potential PET-OMat-S 1.0, which only proposes structures, 2 runs (191 to 192 atoms): 134 to 312 s each on 4 vCPUs (AMD EPYC).", "r²SCAN relaxations of one site, in our DFT code, 2 runs (191 to 192 atoms): 213 to 390 s each on 8 vCPUs (AMD EPYC)."]}